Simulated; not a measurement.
{"series": "Ions by the loss of H from TaOₙH, in the gas", "what_changes": "the number of O ligands, n", "about": "These values are gathered from the members' own records, and the series may have further members that aren't given here. A pair of members is compared in the methods that have both. The methods disagree on it if two put it in opposite orders, each by more than any stated margin, and it's otherwise too close to tell if one is within that margin. Signs are counted likewise. A percentage is null where the mean size is within the margin. Agreement between methods doesn't show that they're right.", "quantities": [{"quantity": "the threshold at 0 K of dissociative attachment, with the electron on what is lost, in eV", "methods_and_checks": ["A threshold is the least energy that an electron has to bring for the parts at rest, with no barrier or resonance calculated, and a negative one means that the step gives out energy. Single points in PySCF, in a triple-zeta basis with diffuse functions (quadruple zeta for CCSD(T)), on ωB97X-D3(BJ) structures, with a shared spin–orbit shift and, unless the value is vertical, zero-point energy. A member may never have been made. Each ion has the lowest form that any start reached. Other isomers weren't searched for, and may lie lower. Thresholds of attachment aren't checked against measurements."], "members": [{"member": "e⁻ + TaH → Ta + H⁻", "note": "The methods disagree on the spin of TaH: the quintet is lower in PBE0-D3(BJ) and r²SCAN-D4, by up to 0.21 eV. The relaxed TaH is taken as the triplet in every method. One determinant may give only part of the spin–orbit lowering of the free Ta, so thresholds that produce it may be too high.", "ωB97M-V": 1.57, "PBE0-D3(BJ)": 1.73, "r²SCAN-D4": 1.94, "B2GP-PLYP-D3(BJ)": 1.77, "CCSD(T)": 1.63}, {"member": "e⁻ + Ta(O)H → TaO + H⁻", "note": "The singlet of Ta(O)H lies too close to its triplet to be sure of its spin.", "ωB97M-V": 1.69, "PBE0-D3(BJ)": 2.08, "r²SCAN-D4": 2.07, "B2GP-PLYP-D3(BJ)": 1.88, "CCSD(T)": 1.64}, {"member": "e⁻ + TaO2H → TaO2 + H⁻", "ωB97M-V": 2.33, "PBE0-D3(BJ)": 2.31, "r²SCAN-D4": 2.26, "B2GP-PLYP-D3(BJ)": 2.42, "CCSD(T)": 2.3}], "agreement": {"margin": 0.05, "all methods": {"on_each_member's_sign": {"agree": 3, "disagree": 0}, "on_each_pair's_order": {"agree": 2, "disagree": 0, "too_close_to_tell": 1}}, "PBE0-D3(BJ) against ωB97M-V": {"on_each_member's_sign": {"agree": 3, "disagree": 0}, "on_each_pair's_order": {"agree": 3, "disagree": 0}, "mean_difference": 0.177, "mean_absolute_difference_as_percent_of_the_mean_size": 10.2, "mean_absolute_difference_in_changes_between_members_as_percent_of_their_mean_size": 53.9}, "r²SCAN-D4 against ωB97M-V": {"on_each_member's_sign": {"agree": 3, "disagree": 0}, "on_each_pair's_order": {"agree": 3, "disagree": 0}, "mean_difference": 0.227, "mean_absolute_difference_as_percent_of_the_mean_size": 14.7, "mean_absolute_difference_in_changes_between_members_as_percent_of_their_mean_size": 59.2}, "B2GP-PLYP-D3(BJ) against ωB97M-V": {"on_each_member's_sign": {"agree": 3, "disagree": 0}, "on_each_pair's_order": {"agree": 3, "disagree": 0}, "mean_difference": 0.16, "mean_absolute_difference_as_percent_of_the_mean_size": 8.6, "mean_absolute_difference_in_changes_between_members_as_percent_of_their_mean_size": 14.5}, "CCSD(T) against ωB97M-V": {"on_each_member's_sign": {"agree": 3, "disagree": 0}, "on_each_pair's_order": {"agree": 2, "disagree": 0, "too_close_to_tell": 1}, "mean_difference": -0.00667, "mean_absolute_difference_as_percent_of_the_mean_size": 2.5, "mean_absolute_difference_in_changes_between_members_as_percent_of_their_mean_size": 14.5}}}, {"quantity": "the threshold at 0 K of dissociative ionisation, in eV", "methods_and_checks": ["A threshold is the least energy that an electron has to bring for the parts at rest, with no barrier or resonance calculated, and a negative one means that the step gives out energy. Single points in PySCF, in a triple-zeta basis with diffuse functions (quadruple zeta for CCSD(T)), on ωB97X-D3(BJ) structures, with a shared spin–orbit shift and, unless the value is vertical, zero-point energy. A member may never have been made. Each ion has the lowest form that any start reached. Other isomers weren't searched for, and may lie lower. The check that follows covers only the members that are marked as within it. On 16 measured thresholds of dissociative ionisation (of halomethanes, three hydrides and three carbonyls), ωB97M-V is off by a mean of 0.25 eV (2.1%), which passes the limit of 3% that was set beforehand, as do its trends."], "members": [{"member": "e⁻ + TaH → Ta⁺ + H + 2 e⁻", "note": "The methods disagree on the spin of TaH: the quintet is lower in PBE0-D3(BJ) and r²SCAN-D4, by up to 0.21 eV. The relaxed TaH is taken as the triplet in every method. The spin–orbit shift, which is only rough for a transition metal's ions, is 0.16 eV for this value. Its own record has more doubts.", "ωB97M-V": 10.05, "PBE0-D3(BJ)": 9.71, "r²SCAN-D4": 9.87, "B2GP-PLYP-D3(BJ)": 9.89, "CCSD(T)": 9.99}, {"member": "e⁻ + Ta(O)H → TaO⁺ + H + 2 e⁻", "note": "The singlet of Ta(O)H lies too close to its triplet to be sure of its spin.", "ωB97M-V": 10.53, "PBE0-D3(BJ)": 10.46, "r²SCAN-D4": 10.52, "B2GP-PLYP-D3(BJ)": 10.28, "CCSD(T)": 10.36}, {"member": "e⁻ + TaO2H → TaO2⁺ + H + 2 e⁻", "ωB97M-V": 11.69, "PBE0-D3(BJ)": 11.61, "r²SCAN-D4": 11.68, "B2GP-PLYP-D3(BJ)": 11.49, "CCSD(T)": 11.58}], "agreement": {"margin": 0.05, "all methods": {"on_each_member's_sign": {"agree": 3, "disagree": 0}, "on_each_pair's_order": {"agree": 3, "disagree": 0}}, "PBE0-D3(BJ) against ωB97M-V": {"on_each_member's_sign": {"agree": 3, "disagree": 0}, "on_each_pair's_order": {"agree": 3, "disagree": 0}, "mean_difference": -0.163, "mean_absolute_difference_as_percent_of_the_mean_size": 1.5, "mean_absolute_difference_in_changes_between_members_as_percent_of_their_mean_size": 16.5}, "r²SCAN-D4 against ωB97M-V": {"on_each_member's_sign": {"agree": 3, "disagree": 0}, "on_each_pair's_order": {"agree": 3, "disagree": 0}, "mean_difference": -0.0667, "mean_absolute_difference_as_percent_of_the_mean_size": 0.6, "mean_absolute_difference_in_changes_between_members_as_percent_of_their_mean_size": 10.4}, "B2GP-PLYP-D3(BJ) against ωB97M-V": {"on_each_member's_sign": {"agree": 3, "disagree": 0}, "on_each_pair's_order": {"agree": 3, "disagree": 0}, "mean_difference": -0.203, "mean_absolute_difference_as_percent_of_the_mean_size": 1.9, "mean_absolute_difference_in_changes_between_members_as_percent_of_their_mean_size": 5.5}, "CCSD(T) against ωB97M-V": {"on_each_member's_sign": {"agree": 3, "disagree": 0}, "on_each_pair's_order": {"agree": 3, "disagree": 0}, "mean_difference": -0.113, "mean_absolute_difference_as_percent_of_the_mean_size": 1.1, "mean_absolute_difference_in_changes_between_members_as_percent_of_their_mean_size": 6.7}}}, {"quantity": "the threshold at 0 K of dissociative attachment, with the electron on what remains, in eV", "methods_and_checks": ["A threshold is the least energy that an electron has to bring for the parts at rest, with no barrier or resonance calculated, and a negative one means that the step gives out energy. Single points in PySCF, in a triple-zeta basis with diffuse functions (quadruple zeta for CCSD(T)), on ωB97X-D3(BJ) structures, with a shared spin–orbit shift and, unless the value is vertical, zero-point energy. A member may never have been made. Each ion has the lowest form that any start reached. Other isomers weren't searched for, and may lie lower. Thresholds of attachment aren't checked against measurements."], "members": [{"member": "e⁻ + TaH → Ta⁻ + H", "note": "The methods disagree on the spin of TaH: the quintet is lower in PBE0-D3(BJ) and r²SCAN-D4, by up to 0.21 eV. The relaxed TaH is taken as the triplet in every method. The spin–orbit shift, which is only rough for a transition metal's ions, is 0.26 eV for this value. Its own record has more doubts.", "ωB97M-V": 2.55, "PBE0-D3(BJ)": 2.18, "r²SCAN-D4": 2.39, "B2GP-PLYP-D3(BJ)": 2.48, "CCSD(T)": 2.38}, {"member": "e⁻ + Ta(O)H → TaO⁻ + H", "note": "The singlet of Ta(O)H lies too close to its triplet to be sure of its spin. Its own record has more doubts.", "ωB97M-V": 1.66, "PBE0-D3(BJ)": 1.71, "r²SCAN-D4": 1.88, "B2GP-PLYP-D3(BJ)": 1.73}, {"member": "e⁻ + TaO2H → TaO2⁻ + H", "ωB97M-V": 0.79, "PBE0-D3(BJ)": 0.83, "r²SCAN-D4": 1.02, "B2GP-PLYP-D3(BJ)": 0.78, "CCSD(T)": 0.61}]}]}